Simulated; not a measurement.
{"formula": "CrVS3", "space_group": "P2_1/m", "property": "infrared spectrum", "method": {"name": "r²SCAN, from the harmonic vibrations at Γ and the Born charges, with those charges from Berry phases, and with the electronic permittivity in PBEsol+U (U = 2.8 eV on Cr and 2.4 eV on V)", "program": "dft", "known_error": "In our tests of r²SCAN on 200 measured infrared and Raman lines of 41 crystals, half of the frequencies were within 1.6% and nine in ten within 7%, soft ones worst, but no intensity was compared with a measurement; none of those tests was on a magnet."}, "notes": ["By symmetry, the optical modes are 10Ag + 5Bg, seen in Raman spectra alone; and 4Au + 8Bu, seen in infrared spectra alone.", "Only a few kinds of bond are examined in naming a mode's motion, so it may also stretch others.", "The lines are at their harmonic, transverse frequencies. Stability away from Γ wasn't calculated. Intensities are areas, averaged over directions and for a mole of the formula as it's written. A relative one has the largest as 100, and is null where symmetry forbids the line. Brackets give the direction of the field that is absorbed. Only the main shares of the kinetic energy are given.", "The remaining notes are on the crystal's structure and ground state.", "r²SCAN can choose the wrong magnetic order, or give one to a crystal that really has none."], "caution": "Some of these results are doubtful; see the notes after them.", "structure": {"cell": {"a": 6.064, "b": 3.474, "c": 8.559, "beta": 104.83}, "sites": [["Cr", "2e", 0.2362, 0.25, 0.4884], ["V", "2e", 0.3805, 0.25, 0.8586], ["S", "2e", 0.5352, 0.25, 0.3413], ["S", "2e", 0.7523, 0.25, 1.0028], ["S", "2e", 0.9859, 0.25, 0.6616]], "relaxed_in": "r²SCAN", "starting_structure": "a calculated one from the Alexandria database"}, "values": {"infrared_active_lines": 12, "strongest_line_cm-1": 326, "its_intensity_km_per_mol": 239, "total_intensity_km_per_mol": 1075, "highest_polar_longitudinal_frequency_cm-1": 421, "lines": [{"frequency_cm-1": 112, "symmetry": "Au (∥ b)", "relative_intensity": 0, "raman_active": false, "kinetic_energy": "V 36%, S 35%, Cr 29%"}, {"frequency_cm-1": 117, "symmetry": "Bu (⊥ b)", "relative_intensity": 0, "raman_active": false, "kinetic_energy": "S 42%, V 32%, Cr 27%"}, {"frequency_cm-1": 121, "symmetry": "Ag", "relative_intensity": null, "raman_active": true, "kinetic_energy": "V 55%, S 44%"}, {"frequency_cm-1": 163, "symmetry": "Bg", "relative_intensity": null, "raman_active": true, "kinetic_energy": "Cr 37%, S 34%, V 29%"}, {"frequency_cm-1": 171, "symmetry": "Bu (⊥ b)", "relative_intensity": 7, "raman_active": false, "kinetic_energy": "V 42%, S 34%, Cr 24%"}, {"frequency_cm-1": 173, "symmetry": "Ag", "relative_intensity": null, "raman_active": true, "kinetic_energy": "Cr 65%, S 34%"}, {"frequency_cm-1": 176, "symmetry": "Bg", "relative_intensity": null, "raman_active": true, "kinetic_energy": "S 37%, V 34%, Cr 28%"}, {"frequency_cm-1": 215, "symmetry": "Ag", "relative_intensity": null, "raman_active": true, "kinetic_energy": "S 51%, Cr 45%"}, {"frequency_cm-1": 254, "symmetry": "Ag", "relative_intensity": null, "raman_active": true, "kinetic_energy": "V 52%, S 34%"}, {"frequency_cm-1": 255, "symmetry": "Bu (⊥ b)", "relative_intensity": 49, "raman_active": false, "kinetic_energy": "S 82%", "motion": "stretches V–S and Cr–S"}, {"frequency_cm-1": 258, "symmetry": "Au (∥ b)", "relative_intensity": 55, "raman_active": false, "kinetic_energy": "S 95%", "motion": "stretches Cr–S and V–S"}, {"frequency_cm-1": 261, "symmetry": "Bu (⊥ b)", "relative_intensity": 0, "raman_active": false, "kinetic_energy": "S 80%, V 18%", "motion": "stretches V–S"}, {"frequency_cm-1": 264, "symmetry": "Bg", "relative_intensity": null, "raman_active": true, "kinetic_energy": "S 97%", "motion": "stretches Cr–S and V–S"}, {"frequency_cm-1": 278, "symmetry": "Ag", "relative_intensity": null, "raman_active": true, "kinetic_energy": "S 90%"}, {"frequency_cm-1": 278, "symmetry": "Au (∥ b)", "relative_intensity": 0, "raman_active": false, "kinetic_energy": "S 63%, V 36%", "motion": "stretches V–S"}, {"frequency_cm-1": 296, "symmetry": "Ag", "relative_intensity": null, "raman_active": true, "kinetic_energy": "S 71%, V 21%", "motion": "stretches V–S"}, {"frequency_cm-1": 297, "symmetry": "Bg", "relative_intensity": null, "raman_active": true, "kinetic_energy": "S 63%, V 36%", "motion": "stretches V–S"}, {"frequency_cm-1": 304, "symmetry": "Ag", "relative_intensity": null, "raman_active": true, "kinetic_energy": "S 66%, V 23%", "motion": "stretches Cr–S and V–S"}, {"frequency_cm-1": 311, "symmetry": "Bu (⊥ b)", "relative_intensity": 43, "raman_active": false, "kinetic_energy": "S 79%, Cr 20%", "motion": "stretches Cr–S"}, {"frequency_cm-1": 317, "symmetry": "Bg", "relative_intensity": null, "raman_active": true, "kinetic_energy": "S 69%, Cr 31%", "motion": "stretches Cr–S"}, {"frequency_cm-1": 325, "symmetry": "Ag", "relative_intensity": null, "raman_active": true, "kinetic_energy": "S 56%, Cr 33%", "motion": "stretches Cr–S"}, {"frequency_cm-1": 326, "symmetry": "Au (∥ b)", "relative_intensity": 100, "raman_active": false, "kinetic_energy": "S 59%, Cr 41%", "motion": "stretches Cr–S"}, {"frequency_cm-1": 327, "symmetry": "Bu (⊥ b)", "relative_intensity": 85, "raman_active": false, "kinetic_energy": "S 58%, Cr 41%", "motion": "stretches Cr–S"}, {"frequency_cm-1": 357, "symmetry": "Ag", "relative_intensity": null, "raman_active": true, "kinetic_energy": "S 81%, Cr 18%", "motion": "stretches Cr–S and V–S"}, {"frequency_cm-1": 366, "symmetry": "Bu (⊥ b)", "relative_intensity": 90, "raman_active": false, "kinetic_energy": "S 71%, Cr 29%", "motion": "stretches Cr–S"}, {"frequency_cm-1": 393, "symmetry": "Ag", "relative_intensity": null, "raman_active": true, "kinetic_energy": "S 72%, V 27%", "motion": "stretches V–S"}, {"frequency_cm-1": 417, "symmetry": "Bu (⊥ b)", "relative_intensity": 20, "raman_active": false, "kinetic_energy": "S 58%, V 42%", "motion": "stretches V–S"}]}, "ground_state": {"method": "r²SCAN", "program": "dft", "energy_above_hull_meV_per_atom": 11, "magnetic_order": "antiferromagnetic"}, "notes_on_the_results": {"notes": ["HSE06 gave no electronic permittivity. The electrons, or their response, did not reach self-consistency. So PBEsol stood in for HSE06, with a U of 2.8 eV on Cr and 2.4 eV on V. In our tests PBEsol+U's value was 8 to 34% above HSE06's in seven magnets, and 81% in one with a narrow gap, so it doesn't compare well with another crystal's in HSE06.", "The second strongest line, at 366 cm⁻¹, is 90% as strong as the strongest, so a small error could make them change places.", "The Born charges, as means over directions and each element's atoms, are 2.62 for Cr, 0.97 for V and −1.20 for S. A line's dipole needn't follow from the mean Born charges, since their principal values run from 2.02 to 2.95 for Cr, from 0.41 to 1.52 for V and from −2.40 to 0.20 for S.", "The remaining notes are on the crystal's structure and ground state.", "Without a U, the gap in r²SCAN of a compound with moments on an open d shell can be several times too narrow."]}, "run_times": {"this_property": ["r²SCAN finite-difference Γ-point phonons with their ground state (20 atoms, 108 k-points, spin-polarised): 7.7 min on 16 vCPUs (AMD EPYC).", "r²SCAN single point with Berry-phase polarisation, 21 runs (20 atoms, 176 k-points, spin-polarised): 19 to 91 s each on 16 vCPUs (AMD EPYC), summing to 18 min.", "HSE06 single point (20 atoms, 24 k-points, spin-polarised): 44 s on 16 vCPUs (AMD EPYC).", "HSE06 DFPT permittivity and Born charges with their ground state, stopped by an error, 2 runs (20 atoms, 24 k-points, spin-polarised): 15 to 16 min each on 32 vCPUs (AMD EPYC).", "PBEsol+U single point, 4 runs (20 atoms, spin-polarised): from 10 s (16 k-points, light settings) to 17 s (32 k-points) on 4 vCPUs (AMD EPYC), summing to 50 s.", "PBEsol+U single point (20 atoms, 108 k-points, spin-polarised): 13 s on 16 vCPUs (AMD EPYC).", "PBEsol+U search for the lowest filling of the orbitals, 2 runs (20 atoms, 15 k-points, spin-polarised, light settings): 6 to 9 s each on 4 vCPUs (AMD EPYC).", "PBEsol+U single point with band energies, 2 runs (20 atoms, 108 k-points, spin-polarised): 17 s (bands at 21 k-points) and 30 s (bands at 119 k-points) on 16 vCPUs (AMD EPYC).", "PBEsol+U DFPT permittivity and Born charges with their ground state (20 atoms, 108 k-points, further k-points of its own for the field's response, spin-polarised): 2.4 min on 16 vCPUs (AMD EPYC).", "Together these used 25 vCPU-hours."]}}